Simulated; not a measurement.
{"formula": "Sr2Bi2O2Se3", "space_group": "C2/m", "property": "elastic stiffness", "method": {"name": "r²SCAN, from the stresses under strains of about 1% with the atoms relaxed, at 0 K", "program": "dft", "known_error": "In our tests of r²SCAN on semiconductors and insulators without moments, the bulk modulus was typically 6% from the measured one (167 crystals), and the shear modulus 4%, mostly too high (57)."}, "notes": ["The constants are the independent ones, in Voigt's notation, with x along a and y in the plane of a and b.", "The first three moduli are a polycrystal's, as Hill's means of Reuss's and Voigt's bounds, and they give the sound speeds and the Debye temperature. The hydrostatic bulk modulus is a single crystal's, in the limit of zero pressure. The minimum conductivity is Cahill's estimate of what vibrations alone would carry in the same solid fully disordered, at high temperature, and isn't the crystal's.", "An elastically stable crystal can still have unstable vibrations.", "The values leave out spin–orbit coupling.", "The remaining notes are on the crystal's structure and ground state.", "Without spin–orbit coupling, the gap in r²SCAN of a compound of Pb, Bi or Po can be far wider than the real one, as it is in PbTe and Bi₂Te₃.", "With spin–orbit coupling a gap in r²SCAN is usually too narrow, so it needn't be nearer the real one than the gap without."], "values": {"bulk_modulus_GPa": 43.0, "shear_modulus_GPa": 21.6, "young_modulus_GPa": 55.4, "poisson_ratio": 0.29, "elastically_stable": true, "elastic_constants_GPa": {"C11": 61.8, "C12": 30.0, "C13": 27.8, "C22": 98.2, "C23": 22.0, "C33": 78.7, "C44": 18.0, "C55": 29.4, "C66": 14.0, "C15": 3.5, "C25": 7.1, "C35": 10.3, "C46": -1.2}, "density_g_per_cm3": 6.42, "hydrostatic_bulk_modulus_GPa": 41.7, "bulk_modulus_bounds_GPa": [41.7, 44.3], "shear_modulus_bounds_GPa": [20.3, 22.9], "universal_anisotropy_index": 0.7, "bulk_over_shear_modulus": 1.99, "young_moduli_along_x_y_z_GPa": [46.6, 81.9, 63.0], "linear_compressibilities_along_x_y_z_per_TPa": [10.0, 5.66, 8.3], "longitudinal_sound_speed_km_per_s": 3.34, "transverse_sound_speed_km_per_s": 1.83, "mean_sound_speed_km_per_s": 2.04, "debye_temperature_K": 209, "minimum_lattice_thermal_conductivity_W_per_m_K": 0.46}, "structure": {"cell": {"a": 13.566, "b": 4.101, "c": 9.581, "beta": 123.17}, "sites": [["Sr", "4i", 0.1069, 0, 0.3977], ["Bi", "4i", 0.3086, 0, 0.8624], ["O", "4i", 0.3126, 0, 0.6479], ["Se", "2a", 0, 0, 0], ["Se", "4i", 0.3714, 0, 0.2858]], "relaxed_in": "r²SCAN", "starting_structure": "a measured one from the Crystallography Open Database"}, "ground_state": {"method": "r²SCAN", "program": "dft", "energy_above_hull_meV_per_atom": 0, "magnetic_order": "none"}, "notes_on_the_results": {"notes": ["The remaining notes are on the crystal's structure and ground state.", "The crystal's relaxation began in space group P2_1/c with 18 atoms in the primitive cell, and ended within 0.03 Å of the higher symmetry of space group C2/m."]}, "run_times": {"this_property": ["r²SCAN relaxation in a fixed cell for the elastic constants, 9 runs (9 atoms, 108 k-points): from 7 s (1 step) to 26 s (6 steps) on 16 vCPUs (AMD EPYC), summing to 2.5 min."]}}